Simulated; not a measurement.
{"formula": "CaPtP", "space_group": "P2_13", "property": "orbital make-up of the electronic states", "method": {"name": "r²SCAN, with Löwdin's projections of the states", "program": "our DFT code", "known_error": "In our tests on 61 crystals, our DFT code and VASP agreed within 0.05 eV on a centre and 1 point on a share nine times in ten, but another choice of orbitals often changes a share by 10 to 60% of itself, and typically moves a centre by 0.1 eV, or by 0.3 for an early metal's d and 0.7 for a metal's p."}, "notes": ["Our DFT code projects the states on free atoms' orbitals, made orthogonal by Löwdin's method, and our own script averages over energy, so counts and shares are approximate.", "A shell's centre is the mean energy of the middle 80% of its filled states, over all its element's atoms, and its marks are the means around their 10% and 90% points. Its count includes its share of the bonds, so a formally empty shell has one too.", "Energies are from the Fermi level, and states are counted down to −12 eV, or −17 for P 3p. A shell may have gaps between its marks, so its centre is a mean and needn't be a level. Weight in a distant band can pull a mark far out, and the centre too.", "Densities of states are of both spins, and are converged to about 5%, except beside narrow peaks and in dips. Those at the Fermi level are averaged over about 0.1 eV, so beside a steep edge they take in its tail.", "The rest of the states lies in shells that aren't named, such as most elements' outer s, or in no orbital, as between the atoms. Most metals' empty p shells aren't projected on, so their neighbours' counts and shares take in part of that weight.", "The empty d shell of Ca is projected on for the shares, and not for the counts.", "The d shell of Ca is wide enough to take in part of the neighbours' states, so its weight at the Fermi level can be too high.", "These states are calculated without spin–orbit coupling, which would split Pt 5d."], "caution": "The crystal's structure or ground state is in some doubt; see the notes after the results.", "structure": {"cell": {"a": 6.227}, "sites": [["Ca", "4a", 0.0924, 0.0924, 0.0924], ["Pt", "4a", 0.4177, 0.4177, 0.4177], ["P", "4a", 0.8132, 0.8132, 0.8132]], "relaxed_in": "r²SCAN", "starting_structure": "a calculated one from the Alexandria database"}, "values": {"filled_shells": {"Pt 5d": {"electrons_per_atom": 9.0, "centre_eV": -4.08, "lower_mark_eV": -6.2, "upper_mark_eV": -2.1}, "P 3p": {"electrons_per_atom": 4.1, "centre_eV": -4.28, "lower_mark_eV": -6.7, "upper_mark_eV": -0.9}}, "states_at_the_fermi_level_per_eV_per_atom": 0.18, "mean_states_per_eV_per_atom_in_ranges_from_the_fermi_level": {"−1.5 to 0 eV": 0.32, "−0.3 to 0 eV": 0.45, "0 to 0.3 eV": 0.16, "0 to 1.5 eV": 0.31}, "shares_at_the_fermi_level_percent": {"P 3p": 32, "Ca 3d": 27, "Pt 5d": 24, "the rest": 17}, "states_at_the_fermi_level_per_eV_per_atom_of_its_element": {"Ca 3d": 0.15, "Pt 5d": 0.13, "P 3p": 0.17}}, "ground_state": {"method": "r²SCAN", "program": "our DFT code", "energy_above_hull_meV_per_atom": 39, "magnetic_order": "none"}, "notes_on_the_results": {"notes": ["Within 1.5 eV of the Fermi level the density of states, per eV and atom and averaged over about 0.1 eV, is highest (0.70) at the upper end of that range. Within 1.5 eV of the Fermi level it is lowest (0.070) at +1.10 eV.", "The remaining notes are on the crystal's structure and ground state.", "The crystal lies 39 meV per atom above another structure of this formula, one from the Materials Project in space group Pmc2_1."]}, "run_times": {"this_property": ["Our DFT code, r²SCAN single point with density of states, 2 runs (12 atoms, 6×6×6 k-mesh, 11×11×11 k-mesh for the density of states): 14 to 32 s each on 16 vCPUs.", "Of these, the runs added for the analysis of the shells (methods run: r²SCAN) used 3.7 vCPU-minutes.", "Of these, the runs added for the analysis of the Fermi level (methods run: r²SCAN) used 8.5 vCPU-minutes.", "A calculation may also rest on runs that weren't added for it."]}}